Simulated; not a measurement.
{"series": "The ions of RhCl₃₋ₙ(NH2)ₙ, in the gas", "what_changes": "the number of Cl ligands that NH2 replaces, n", "about": "These values are gathered from the members' own records, and the series may have further members that aren't given here. A pair of members is compared in the methods that have both. The methods disagree on it if two put it in opposite orders, each by more than any stated margin, and it's otherwise too close to tell if one is within that margin. Signs are counted likewise. A percentage is null where the mean size is within the margin. Agreement between methods doesn't show that they're right.", "quantities": [{"quantity": "the vertical ionisation energy, in eV", "methods_and_checks": ["Single points in PySCF, in a triple-zeta basis with diffuse functions (quadruple zeta for CCSD(T)), on ωB97X-D3(BJ) structures, with a shared spin–orbit shift and, unless the value is vertical, zero-point energy. A member may never have been made. The check that follows covers only the members that are marked as within it. On 24 measured vertical ionisation energies of transition metals' compounds (d⁰ and d¹⁰ halides and oxides, metallocenes and two carbonyls), ωB97M-V is off by a mean of 0.22 eV (2.3%), which passes the limit of 5% that was set beforehand, as do its trends."], "members": [{"member": "RhCl3", "note": "The methods disagree on the spin of RhCl3: the triplet is lower in PBE0-D3(BJ) and r²SCAN-D4, by up to 0.24 eV. The relaxed RhCl3 is taken as the singlet in every method. The methods disagree on the spin of RhCl3: the quintet is lower in r²SCAN-D4, by up to 0.02 eV. The relaxed RhCl3 is taken as the singlet in every method. Its own record has more doubts.", "ωB97M-V": 10.26, "PBE0-D3(BJ)": 9.96, "r²SCAN-D4": 9.66, "B2GP-PLYP-D3(BJ)": 10.32, "CCSD(T)": 10.03}, {"member": "RhCl2(NH2)", "note": "The methods disagree on the spin of RhCl2(NH2): the triplet is lower in ωB97M-V, by up to 0.02 eV. The relaxed RhCl2(NH2) is taken as the singlet in every method. In the reference determinant of B2GP-PLYP-D3(BJ), RhCl2(NH2)⁺ at the neutral's structure is a mixture of spins (⟨S²⟩ is 1.09, against 0.75 for a pure doublet), which makes B2GP-PLYP-D3(BJ) less sure. Its own record has more doubts.", "ωB97M-V": 9.35, "PBE0-D3(BJ)": 9.08, "r²SCAN-D4": 8.74, "B2GP-PLYP-D3(BJ)": 9.53, "CCSD(T)": 9.33}, {"member": "Rh(NH2)3", "ωB97M-V": 7.93, "PBE0-D3(BJ)": 7.73, "r²SCAN-D4": 7.57, "B2GP-PLYP-D3(BJ)": 7.78, "CCSD(T)": 7.9}], "agreement": {"margin": 0.05, "all methods": {"on_each_member's_sign": {"agree": 3, "disagree": 0}, "on_each_pair's_order": {"agree": 3, "disagree": 0}}, "PBE0-D3(BJ) against ωB97M-V": {"on_each_member's_sign": {"agree": 3, "disagree": 0}, "on_each_pair's_order": {"agree": 3, "disagree": 0}, "mean_difference": -0.257, "mean_absolute_difference_as_percent_of_the_mean_size": 2.8, "mean_absolute_difference_in_changes_between_members_as_percent_of_their_mean_size": 4.3}, "r²SCAN-D4 against ωB97M-V": {"on_each_member's_sign": {"agree": 3, "disagree": 0}, "on_each_pair's_order": {"agree": 3, "disagree": 0}, "mean_difference": -0.523, "mean_absolute_difference_as_percent_of_the_mean_size": 5.7, "mean_absolute_difference_in_changes_between_members_as_percent_of_their_mean_size": 10.7}, "B2GP-PLYP-D3(BJ) against ωB97M-V": {"on_each_member's_sign": {"agree": 3, "disagree": 0}, "on_each_pair's_order": {"agree": 3, "disagree": 0}, "mean_difference": 0.03, "mean_absolute_difference_as_percent_of_the_mean_size": 1.4, "mean_absolute_difference_in_changes_between_members_as_percent_of_their_mean_size": 14.2}, "CCSD(T) against ωB97M-V": {"on_each_member's_sign": {"agree": 3, "disagree": 0}, "on_each_pair's_order": {"agree": 3, "disagree": 0}, "mean_difference": -0.0933, "mean_absolute_difference_as_percent_of_the_mean_size": 1.0, "mean_absolute_difference_in_changes_between_members_as_percent_of_their_mean_size": 9.0}}}, {"quantity": "the adiabatic ionisation energy, in eV", "methods_and_checks": ["Single points in PySCF, in a triple-zeta basis with diffuse functions (quadruple zeta for CCSD(T)), on ωB97X-D3(BJ) structures, with a shared spin–orbit shift and, unless the value is vertical, zero-point energy. A member may never have been made. Each ion has the lowest form that any start reached. Other isomers weren't searched for, and may lie lower. The check that follows covers only the members that are marked as within it. On 23 measured adiabatic ionisation energies of transition metals' compounds (small oxides, carbonyls, Cp compounds and three monofluorides), ωB97M-V is off by a mean of 0.22 eV (2.9%), which passes the limit of 5% that was set beforehand, as do its trends."], "members": [{"member": "RhCl3", "note": "The methods disagree on the spin of RhCl3: the triplet is lower in PBE0-D3(BJ) and r²SCAN-D4, by up to 0.24 eV. The relaxed RhCl3 is taken as the singlet in every method. The methods disagree on the spin of RhCl3: the quintet is lower in r²SCAN-D4, by up to 0.02 eV. The relaxed RhCl3 is taken as the singlet in every method. Its own record has more doubts.", "ωB97M-V": 10.31, "PBE0-D3(BJ)": 9.81, "r²SCAN-D4": 9.42, "B2GP-PLYP-D3(BJ)": 9.77, "CCSD(T)": 10.01}, {"member": "RhCl2(NH2)", "note": "The methods disagree on the spin of RhCl2(NH2): the triplet is lower in ωB97M-V, by up to 0.02 eV. The relaxed RhCl2(NH2) is taken as the singlet in every method. In the reference determinant of CCSD(T), RhCl2(NH2)⁺ is a mixture of spins (⟨S²⟩ is 0.91, against 0.75 for a pure doublet), which makes CCSD(T) less sure.", "ωB97M-V": 9.27, "PBE0-D3(BJ)": 9.0, "r²SCAN-D4": 8.69, "B2GP-PLYP-D3(BJ)": 9.05, "CCSD(T)": 9.13}, {"member": "Rh(NH2)3", "ωB97M-V": 7.95, "PBE0-D3(BJ)": 7.75, "r²SCAN-D4": 7.6, "B2GP-PLYP-D3(BJ)": 7.81, "CCSD(T)": 7.93}], "agreement": {"margin": 0.05, "all methods": {"on_each_member's_sign": {"agree": 3, "disagree": 0}, "on_each_pair's_order": {"agree": 3, "disagree": 0}}, "PBE0-D3(BJ) against ωB97M-V": {"on_each_member's_sign": {"agree": 3, "disagree": 0}, "on_each_pair's_order": {"agree": 3, "disagree": 0}, "mean_difference": -0.323, "mean_absolute_difference_as_percent_of_the_mean_size": 3.5, "mean_absolute_difference_in_changes_between_members_as_percent_of_their_mean_size": 12.7}, "r²SCAN-D4 against ωB97M-V": {"on_each_member's_sign": {"agree": 3, "disagree": 0}, "on_each_pair's_order": {"agree": 3, "disagree": 0}, "mean_difference": -0.607, "mean_absolute_difference_as_percent_of_the_mean_size": 6.6, "mean_absolute_difference_in_changes_between_members_as_percent_of_their_mean_size": 22.9}, "B2GP-PLYP-D3(BJ) against ωB97M-V": {"on_each_member's_sign": {"agree": 3, "disagree": 0}, "on_each_pair's_order": {"agree": 3, "disagree": 0}, "mean_difference": -0.3, "mean_absolute_difference_as_percent_of_the_mean_size": 3.3, "mean_absolute_difference_in_changes_between_members_as_percent_of_their_mean_size": 16.9}, "CCSD(T) against ωB97M-V": {"on_each_member's_sign": {"agree": 3, "disagree": 0}, "on_each_pair's_order": {"agree": 3, "disagree": 0}, "mean_difference": -0.153, "mean_absolute_difference_as_percent_of_the_mean_size": 1.7, "mean_absolute_difference_in_changes_between_members_as_percent_of_their_mean_size": 11.9}}}, {"quantity": "the adiabatic electron affinity, in eV", "methods_and_checks": ["Single points in PySCF, in a triple-zeta basis with diffuse functions (quadruple zeta for CCSD(T)), on ωB97X-D3(BJ) structures, with a shared spin–orbit shift and, unless the value is vertical, zero-point energy. A member may never have been made. Each ion has the lowest form that any start reached. Other isomers weren't searched for, and may lie lower. The check that follows covers only the members that are marked as within it. On 36 measured adiabatic electron affinities of transition metals' compounds (mostly oxides and carbonyls, with only two halides), ωB97M-V is off by a mean of 0.20 eV (9.8%), which passes the limit of 12% that was set beforehand, as do its trends."], "members": [{"member": "RhCl3", "note": "The methods disagree on the spin of RhCl3: the triplet is lower in PBE0-D3(BJ) and r²SCAN-D4, by up to 0.24 eV. The relaxed RhCl3 is taken as the singlet in every method. The methods disagree on the spin of RhCl3: the quintet is lower in r²SCAN-D4, by up to 0.02 eV. The relaxed RhCl3 is taken as the singlet in every method. Its own record has more doubts.", "ωB97M-V": 4.24, "PBE0-D3(BJ)": 4.12, "r²SCAN-D4": 3.94, "B2GP-PLYP-D3(BJ)": 3.95, "CCSD(T)": 4.14}, {"member": "RhCl2(NH2)", "note": "The methods disagree on the spin of RhCl2(NH2): the triplet is lower in ωB97M-V, by up to 0.02 eV. The relaxed RhCl2(NH2) is taken as the singlet in every method.", "ωB97M-V": 3.28, "PBE0-D3(BJ)": 2.98, "r²SCAN-D4": 2.82, "B2GP-PLYP-D3(BJ)": 2.83, "CCSD(T)": 3.01}, {"member": "Rh(NH2)3", "ωB97M-V": 0.72, "PBE0-D3(BJ)": 0.53, "r²SCAN-D4": 0.47, "B2GP-PLYP-D3(BJ)": 0.46, "CCSD(T)": 0.63}], "agreement": {"margin": 0.05, "all methods": {"on_each_member's_sign": {"agree": 3, "disagree": 0}, "on_each_pair's_order": {"agree": 3, "disagree": 0}}, "PBE0-D3(BJ) against ωB97M-V": {"on_each_member's_sign": {"agree": 3, "disagree": 0}, "on_each_pair's_order": {"agree": 3, "disagree": 0}, "mean_difference": -0.203, "mean_absolute_difference_as_percent_of_the_mean_size": 7.4, "mean_absolute_difference_in_changes_between_members_as_percent_of_their_mean_size": 5.1}, "r²SCAN-D4 against ωB97M-V": {"on_each_member's_sign": {"agree": 3, "disagree": 0}, "on_each_pair's_order": {"agree": 3, "disagree": 0}, "mean_difference": -0.337, "mean_absolute_difference_as_percent_of_the_mean_size": 12.3, "mean_absolute_difference_in_changes_between_members_as_percent_of_their_mean_size": 6.0}, "B2GP-PLYP-D3(BJ) against ωB97M-V": {"on_each_member's_sign": {"agree": 3, "disagree": 0}, "on_each_pair's_order": {"agree": 3, "disagree": 0}, "mean_difference": -0.333, "mean_absolute_difference_as_percent_of_the_mean_size": 12.1, "mean_absolute_difference_in_changes_between_members_as_percent_of_their_mean_size": 5.4}, "CCSD(T) against ωB97M-V": {"on_each_member's_sign": {"agree": 3, "disagree": 0}, "on_each_pair's_order": {"agree": 3, "disagree": 0}, "mean_difference": -0.153, "mean_absolute_difference_as_percent_of_the_mean_size": 5.6, "mean_absolute_difference_in_changes_between_members_as_percent_of_their_mean_size": 5.1}}}, {"quantity": "the peak of the total cross section for ionisation by electrons, in Å²", "methods_and_checks": ["The binary-encounter-Bethe (BEB) model, on PySCF's Hartree–Fock orbitals with its threshold moved to DFT's ionisation energy, or on G₀W₀'s levels from ωB97X-D3(BJ). Both have core potentials beyond Ne. On 1 measured peak cross section of a transition metal's compound, BEB on Hartree–Fock's levels is off by 0.30 Å² (2.0%), but that is too few to judge."], "members": [{"member": "RhCl3", "note": "The methods disagree on the spin of RhCl3: the triplet is lower in PBE0-D3(BJ) and r²SCAN-D4, by up to 0.24 eV. The relaxed RhCl3 is taken as the singlet in every method. The methods disagree on the spin of RhCl3: the quintet is lower in r²SCAN-D4, by up to 0.02 eV. The relaxed RhCl3 is taken as the singlet in every method.", "BEB on Hartree–Fock's levels": 13.8, "BEB on G₀W₀'s levels": 15.8}, {"member": "RhCl2(NH2)", "note": "The methods disagree on the spin of RhCl2(NH2): the triplet is lower in ωB97M-V, by up to 0.02 eV. The relaxed RhCl2(NH2) is taken as the singlet in every method.", "BEB on Hartree–Fock's levels": 13.3, "BEB on G₀W₀'s levels": 15.9}, {"member": "Rh(NH2)3", "BEB on Hartree–Fock's levels": 13.4, "BEB on G₀W₀'s levels": 16.4}], "agreement": {"BEB on G₀W₀'s levels against BEB on Hartree–Fock's levels": {"on_each_member's_sign": {"agree": 3, "disagree": 0}, "on_each_pair's_order": {"agree": 1, "disagree": 2}, "mean_difference": 2.53, "mean_absolute_difference_as_percent_of_the_mean_size": 18.8, "mean_absolute_difference_in_changes_between_members_as_percent_of_their_mean_size": 200.0}}}, {"quantity": "the mean static electronic polarisability, in Å³", "methods_and_checks": ["ωB97M-V without its VV10 term, in PySCF, with all electrons in x2c-TZVPPall and diffuse functions. The polarisability is the electronic part alone, from the dipole in small static fields. The check that follows covers only the members that are marked as within it. On 16 measured polarisabilities (of hydrides, halides, three metallocenes and OsO4), ωB97M-V is off by a mean of 0.31 Å³ (3.6%), which passes the limit of 6% that was set beforehand, as do its trends."], "members": [{"member": "RhCl3", "note": "The methods disagree on the spin of RhCl3: the triplet is lower in PBE0-D3(BJ) and r²SCAN-D4, by up to 0.24 eV. The relaxed RhCl3 is taken as the singlet in every method. The methods disagree on the spin of RhCl3: the quintet is lower in r²SCAN-D4, by up to 0.02 eV. The relaxed RhCl3 is taken as the singlet in every method.", "ωB97M-V": 12.4}, {"member": "RhCl2(NH2)", "note": "The methods disagree on the spin of RhCl2(NH2): the triplet is lower in ωB97M-V, by up to 0.02 eV. The relaxed RhCl2(NH2) is taken as the singlet in every method.", "ωB97M-V": 11.9}, {"member": "Rh(NH2)3", "ωB97M-V": 10.7}]}]}